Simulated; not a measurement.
{"formula": "BaMg4Zn", "space_group": "Pmma", "property": "surface energy and work function", "of": {"face": "(1 0 1)", "terminations": ["Ba, with Mg at 0.33 Å beneath it as cut", "Mg, with Ba at 0.89 Å beneath it as cut"]}, "method": {"name": "r²SCAN on a slab", "program": "dft", "known_error": "In our r²SCAN tests, work functions were 0.2 eV too low on average and up to 0.7 (37 faces of 16 crystals), and five elements' mean surface energies within 21% of measurement; compounds' are untested."}, "notes": ["The surface stress is rough: in our test on one face of a metal, it went from 0.8 to 1.9 N/m with the mesh and the thickness.", "The cut breaks 20.1 Ba–Mg (3.72 to 3.94 Å), 10.9 Mg–Mg (3.18 to 3.34 Å) and 1.8 Mg–Zn (2.68 Å) bonds per nm², for the two new faces together.", "The slab's two sides differ, so its energy and stress are their means, and any pair of numbers is in the order of the terminations.", "The slab is bare and stoichiometric. A learned potential (PET-OMat) chose its cut and starting positions, from which r²SCAN relaxed it, with its middle held. A reconstruction may have been missed, and no other thickness was tried."], "values": {"mean_surface_energy_J_per_m2": 0.69, "work_function_eV": [2.62, 2.9], "mean_tensile_surface_stress_averaged_over_directions_N_per_m": 0.5, "outer_atoms_move_out_from_slab_middle_A": [{"Ba": -0.02}, {"Mg": -0.18}]}, "structure": {"cell": {"a": 8.645, "b": 4.594, "c": 8.233}, "sites": [["Ba", "2e", 0.25, 0, 0.4002], ["Mg", "2a", 0, 0, 0], ["Mg", "2f", 0.25, 0.5, 0.045], ["Mg", "4j", 0.0677, 0.5, 0.724], ["Zn", "2e", 0.25, 0, 0.8077]], "relaxed_in": "r²SCAN", "starting_structure": "a calculated one from the Alexandria database", "slab": {"atoms": 24, "thickness_A": 11.9, "surface_cell": {"a": 4.59, "b": 11.94, "gamma": 90.0}}}, "ground_state": {"method": "r²SCAN", "program": "dft", "energy_above_hull_meV_per_atom": 19, "magnetic_order": "none"}, "notes_on_the_results": {"notes": ["Another cut of this face gives 0.68 J/m²."]}, "run_times": {"this_property": ["The learned potential PET-OMat, first guess at the structure, which DFT may not use (12 atoms): 11 s on 4 vCPUs (AMD EPYC).", "The learned potential PET-OMat, screening and relaxations of candidate slabs, 3 runs (at most 112 atoms): from 37 s (1 face) to 5.1 min (13 faces) on 16 vCPUs, summing to 6.6 min.", "r²SCAN relaxation in a fixed cell, 6 runs (cell with vacuum): from 36 s (24 atoms, 40 k-points, 4 steps) to 2.0 min (48 atoms, 24 k-points, 5 steps) on 16 vCPUs (Intel Xeon), summing to 7.7 min.", "r²SCAN single point, 11 runs: from 19 s (24 atoms, 84 k-points, cell with vacuum) to 2.0 min (48 atoms, 48 k-points, cell with vacuum) on 16 vCPUs, summing to 11 min.", "Together these used 6.6 vCPU-hours.", "These runs were for 6 cuts of its faces together."]}}